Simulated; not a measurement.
{"material": "amorphous B₃₆N₂₇H₂₁Si₁₆ at 2.786 g/cm³", "nominal_atomic_percent": {"B": 36.0, "H": 21.0, "N": 27.0, "Si": 16.0}, "how_its_cells_were_made": "Learned potentials (NEPs) cooled 6 melts of about 118 atoms (starting temperature 3400 to 4000 K) at 7.3 to 8.8 K/ps, at the stated density. Of several coolings of each, the amorphous one of lowest energy was annealed by the learned potential PET-MAD. The amorphous ones were 6 from NEP89. VASP, in r²SCAN+rVV10 without spin, then relaxed each glass's atoms at 0 K. Springs hindered gas molecules from forming while it was hot. The density is an input. So fast a quench leaves far more dangling bonds than a real film has, and the composition may really crystallise or unmix.", "cell": "Number 3 of 6. One cell's values scatter about the glass's.", "atoms_in_the_cell": {"B": 43, "H": 25, "N": 32, "Si": 19}, "structure": {"method": "A learned potential's quench, last relaxed in r²SCAN+rVV10 by our DFT code.", "cubic_cell_side_angstrom": 9.573, "positions_angstrom": {"B": [[2.45, 7.48, 2.88], [3.71, 8.38, 8.16], [7.95, 3.45, 8.48], [6.11, 6.61, 8.67], [2.5, 0.81, 7.45], [4.85, 6.82, 3.55], [6.25, 3.55, 8.55], [1.0, 1.98, 0.77], [6.83, 5.05, 7.67], [6.36, 6.01, 5.28], [8.73, 8.82, 2.58], [6.27, 1.51, 3.81], [7.24, 8.17, 1.64], [8.64, 5.03, 8.08], [5.87, 5.9, 0.67], [8.15, 0.21, 1.21], [8.73, 4.27, 0.11], [2.55, 8.83, 5.14], [9.02, 2.42, 5.25], [7.28, 3.2, 0.45], [5.87, 4.18, 0.68], [8.68, 5.96, 0.04], [4.76, 3.43, 1.83], [4.95, 1.05, 8.49], [7.72, 6.48, 8.28], [7.51, 7.86, 6.54], [4.11, 4.03, 8.29], [1.91, 1.74, 5.23], [6.61, 8.4, 4.27], [5.05, 2.58, 7.81], [9.39, 4.98, 5.63], [7.32, 1.64, 1.23], [7.48, 5.08, 1.16], [3.58, 3.56, 5.89], [7.48, 0.66, 5.78], [0.29, 1.14, 7.13], [1.29, 8.17, 7.18], [1.85, 7.68, 0.78], [5.39, 8.07, 8.42], [8.37, 1.96, 7.61], [0.97, 6.87, 5.1], [7.3, 6.86, 0.46], [5.37, 5.04, 8.79]], "H": [[4.59, 6.53, 6.16], [8.62, 1.94, 4.25], [9.51, 8.17, 1.93], [4.78, 8.19, 7.31], [0.44, 8.88, 5.34], [9.1, 2.89, 8.0], [0.78, 2.1, 9.2], [3.45, 8.1, 5.42], [4.91, 1.64, 0.02], [2.45, 2.79, 5.85], [3.68, 6.06, 9.51], [4.35, 7.87, 9.2], [6.67, 1.43, 2.48], [0.42, 7.49, 7.64], [2.38, 1.99, 7.64], [0.11, 6.51, 0.26], [0.2, 2.28, 1.57], [2.96, 8.05, 1.04], [5.08, 6.4, 1.39], [8.53, 2.57, 2.56], [5.24, 2.35, 1.74], [9.06, 0.89, 3.86], [8.31, 7.16, 7.37], [0.21, 3.9, 0.47], [5.24, 9.55, 6.27]], "N": [[2.6, 8.9, 3.5], [9.23, 3.83, 4.84], [6.5, 2.96, 4.14], [2.08, 5.99, 5.25], [5.25, 8.18, 3.73], [7.61, 7.89, 3.12], [6.89, 0.35, 4.56], [4.81, 2.64, 6.24], [3.54, 6.54, 3.07], [3.23, 4.49, 7.06], [7.74, 4.95, 2.68], [6.75, 7.39, 5.51], [2.1, 1.95, 3.71], [0.13, 4.96, 7.06], [7.85, 9.2, 6.74], [8.76, 9.34, 9.51], [1.71, 0.72, 1.13], [3.69, 4.0, 4.52], [4.68, 1.28, 3.9], [9.55, 0.12, 3.41], [6.6, 4.91, 6.19], [2.82, 0.64, 5.86], [1.21, 8.26, 5.62], [7.74, 2.1, 6.22], [0.58, 1.63, 5.84], [3.54, 0.26, 8.4], [9.23, 6.28, 4.9], [2.67, 7.46, 7.61], [4.38, 0.08, 1.47], [1.19, 0.06, 7.78], [6.0, 9.44, 8.76], [5.72, 5.76, 4.01]], "Si": [[7.71, 0.35, 8.32], [6.43, 3.24, 5.82], [8.54, 6.44, 3.32], [4.25, 9.34, 3.11], [3.37, 1.09, 0.47], [1.5, 0.58, 2.9], [1.54, 4.34, 7.99], [1.49, 4.38, 2.06], [2.27, 6.26, 9.17], [3.64, 2.76, 3.34], [6.04, 0.06, 0.97], [6.04, 4.29, 3.17], [2.69, 5.22, 3.81], [0.86, 9.12, 9.53], [4.49, 1.05, 5.66], [0.86, 6.6, 2.09], [3.23, 6.17, 6.5], [9.09, 3.79, 3.12], [3.1, 3.45, 0.41]]}}, "density": {"method": "It's an input.", "g_per_cm3": 2.79}, "pressure": {"method": "The static pressure at that density, in r²SCAN+rVV10 by our DFT code.", "known_error": "It was within 1.5 GPa of VASP's in 19 films. It depends on the quench, and isn't a prediction of a deposited film's stress.", "caution": "Some of these results are doubtful; see the notes after them.", "gpa": 11.9, "notes_on_the_results": {"caution": ["At this density the quenched network is strongly compressed, so the values below aren't those of a film that is free of stress."]}}, "thermal_conductivity": {"method": "Calculated by the harmonic theory of Allen and Feldman, in r²SCAN+rVV10 without spin, by our plane-wave PAW DFT code. That relaxed the cell's atoms again at its volume, to 0.003 eV/Å, and found its force constants by perturbation theory, at 500 eV and the k-point (¼, ¼, ¼). They were interpolated to 4×4×4 wavevectors, with the long-ranged forces of the Born charges. A mode's diffusivity sums its couplings to the others by the heat flux, and we gave that sum's delta function a Gaussian's standard deviation of 2.1 meV, which is four spacings of the lower half of the modes. The modes have Bose–Einstein statistics, and the structure is frozen at every temperature. Anharmonicity, the long free paths of sound waves, any electrons' heat and a film's interfaces are left out.", "known_error": "It failed its check, and can read far too low. For 17 films of silicon nitride, silicon and carbon at room temperature, it gave a median 0.7 of the measured value, and 0.4 to 1.0 for eight in ten. It told them apart no better than one constant does. Hydrogenated silicon came out at a third of the measured value, and a bulk diamond-like carbon at under a tenth. Three carbon films read 0.8 to 1.5 at room temperature, and 0.4 to 0.9 at 100 K.", "cautions": ["Some of these results are doubtful; see the notes after them."], "at_300_k_w_per_m_k": 1.26, "along_x_y_and_z_at_300_k_w_per_m_k": [1.14, 1.45, 1.18], "by_temperature_w_per_m_k": {"100 K": 0.435, "150 K": 0.71, "200 K": 0.937, "250 K": 1.12, "300 K": 1.26, "400 K": 1.45, "500 K": 1.57, "600 K": 1.65}, "notes_on_the_results": {"cautions": ["In this cell, halving or doubling the Gaussian changes the value at 100 K by 23%."]}}, "dielectric_response": {"method": "Perturbation theory in r²SCAN+rVV10 by our DFT code, on a shifted 2×2×2 mesh, with the ions' part from the harmonic modes at Γ. One soft mode can dominate that part in a cell.", "known_error": "These weren't checked against measurements, and defect levels in a quenched cell's gap can inflate them. In 16 cells the electronic constant was a median 7% above that of a method in VASP, and the static one 11%.", "electronic_dielectric_constant": 7.75, "static_dielectric_constant": 13.2, "mean_born_charges_e": {"B": 0.96, "H": -0.3, "N": -2.65, "Si": 2.67}}, "run_times": ["r²SCAN+rVV10 relaxation, perturbation theory with a field and Allen–Feldman sums in our DFT code (119 atoms): 529 s on 16 vCPUs (AMD EPYC)."]}